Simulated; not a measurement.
{"formula": "KCN", "space_group": "Pmmn", "property": "the elastic constants, and the bulk, shear and Young's moduli, in a hybrid", "method": {"name": "small strains in a hybrid, starting from the crystal as relaxed in B3LYP", "program": "dft", "run_in": "B3LYP", "as_run": ["The DFT code strained the relaxed crystal in B3LYP. Its stresses are corrected for a coarse k-mesh by runs of r²SCAN."], "by_quantity": ["bulk modulus: B3LYP, Hill's mean", "elastic constant C₁₁, elastic constant C₁₂, elastic constant C₁₃, elastic constant C₃₃, elastic constant C₄₄, elastic constant C₆₆: B3LYP; in the model cell's axes, which needn't be the real crystal's"], "in_general": "The crystal is strained slightly along each independent direction, in the hybrid that relaxed it and its own magnetic order. Each cell's atoms are relaxed on a coarse k-mesh, and r²SCAN's change of stress on a fine one corrects for that, except in a magnetic or correlated insulator, or where a strain nearly closes r²SCAN's gap. The moduli are Hill's means at 0 K. The DFT code relaxes the crystal and each strained cell's atoms, and gives the stresses. Our own scripts combine them and fit the constants.", "caveats": ["At room temperature it is cubic, with its CN ions oriented at random. This is the ordered orthorhombic form that it takes when cold."]}, "notes": ["The DFT code strained the relaxed crystal in B3LYP. Its stresses are corrected for a coarse k-mesh by runs of r²SCAN."], "caution": "Some of these results are doubtful; see the notes after them.", "values": {"bulk_modulus_in_GPa": 15, "shear_modulus_in_GPa": 5, "Young's_modulus_in_GPa": 14}, "structure": {"origin_choice": 2, "cell": {"a": 4.27, "b": 6.255, "c": 5.326}, "sites": [["K", "2a", 0.25, 0.25, 0.2235], ["C", "2b", 0.25, 0.75, 0.358], ["N", "2b", 0.25, 0.75, 0.1393]], "relaxed_in": "B3LYP", "starting_structure": "a calculated one from the Materials Cloud three-dimensional crystals database, as copied in the data set Massive Atomic Diversity"}, "notes_on_the_results": {"notes": ["Elastic constants in GPa (atoms relaxed under strains of about 1%, x along a and y in the plane of a and b): C₁₁ = 25.8, C₁₂ = 4.5, C₁₃ = 15.8, C₂₂ = 26.7, C₂₃ = 6.1, C₃₃ = 36.7, C₄₄ = 1.3, C₅₅ = 7.3, C₆₆ = 5.2.", "A polycrystal, by Hill's mean: bulk modulus 15.3 GPa, shear modulus 5.4 GPa, Young's modulus 14.4 GPa, Poisson's ratio 0.34. The crystal is so anisotropic that the mean is only a rough guide, since Reuss's and Voigt's bounds put the shear modulus between 3.8 and 6.9 GPa.", "Held at the hybrid's lattice and not its own, and with its atoms relaxed, r²SCAN gives a bulk modulus of 13.7 GPa and a shear modulus of 5.3 GPa."]}, "run_times": {"this_calculation": ["r²SCAN relaxation in a fixed cell for the elastic constants, 7 runs (6 atoms, 120 k-points): from 12 s (5 steps) to 19 s (6 steps) on 4 vCPUs (Intel Xeon), summing to 1.7 min.", "B3LYP relaxation in a fixed cell for the elastic constants, 6 runs (6 atoms, 24 k-points): from 7 s (4 steps) to 14 s (7 steps) on 16 vCPUs, summing to 55 s.", "r²SCAN single point for the elastic constants, 12 runs (6 atoms): from 3 s (24 k-points) to 7 s (120 k-points) on 4 vCPUs (Intel Xeon), summing to 58 s.", "Together these used 25 vCPU-minutes."]}}